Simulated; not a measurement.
{"formula": "Sr2Ti2O5", "space_group": "Cmmm", "property": "altermagnetism and spin splitting", "method": {"name": "r²SCAN+U (U = 1.4 eV on Ti)", "program": "dft", "known_error": "Its classing of a given order agreed with a second analysis for all 137 antiferromagnets in our tests, so it is as sure as the calculated order and structure."}, "notes": ["These values belong to the calculated collinear order, which may well not be the real one, and another order would have others.", "The remaining notes are on the crystal's structure and ground state.", "r²SCAN+U can choose the wrong magnetic order, or give one to a crystal that really has none.", "A U can give moments to a compound with one d electron that really has none, as it does the metal SrVO₃, and VO₂, whose ions really pair."], "caution": "The crystal's structure or ground state is in some doubt; see the notes after the results.", "structure": {"cell": {"a": 7.685, "b": 8.054, "c": 3.85}, "sites": [["Sr", "4i", 0, 0.2579, 0], ["Ti", "4h", 0.2467, 0, 0.5], ["O", "2c", 0.5, 0, 0.5], ["O", "4f", 0.25, 0.25, 0.5], ["O", "4g", 0.2077, 0, 0]], "relaxed_in": "r²SCAN+U (U = 1.4 eV on Ti)", "starting_structure": "a calculated one from the Materials Project"}, "values": {"is_altermagnet": false, "largest_spin_moment_within_a_sphere_μB": 0.45}, "ground_state": {"method": "r²SCAN+U", "program": "dft", "energy_above_hull_meV_per_atom": 79, "magnetic_order": "antiferromagnetic"}, "notes_on_the_results": {"notes": ["In the calculated order, spins are parallel out to 3.79 Å, and opposed in all of the Ti–Ti pairs at 3.85 Å and in none at 3.89 Å. The real crystal's pattern can be another.", "It isn't an altermagnet, since a translation takes one spin's atoms to the other's, which makes the two spins' bands the same at every k-point. None of the orders that were searched is one.", "The remaining notes are on the crystal's structure and ground state.", "Another structure of this formula, one from the Materials Project in space group Cm, lies 16 meV per atom below the crystal.", "The lowest calculated mixture of competing phases rests on the fitted energy of Ti, with which that metal's compounds are usually off by 0.1 eV for each of its atoms, and seldom by over 0.3. Alloys and other metal-rich compounds of Ti are left out in r²SCAN+U, and one of them might lower the mixture.", "The crystal comes out as a metal with its U, which suits insulators: a U favours moments, and an order of charges or orbitals that would open a gap can be missed."]}}